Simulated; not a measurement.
{"step": "CH3CH(CH2)OH* → CH3C(CH2)OH* + H*", "face": "Cu(111)", "about": "Part of a network of reactions for the thermal atomic layer deposition of Cu on itself. The slab was cut from the crystal at rev-vdW-DF2's lattice (a = 3.608 Å), and is 6.2 Å thick, with its lowest 50% of atoms held. In rev-vdW-DF2's tests of this slab with Cl, CO and an adatom, a finer k-mesh than the energies' moved an energy of adsorption by up to 0.02 eV (1.4%), a wider cell (where the site was the same) by 0.03 eV (2.2%), and more held layers by 0.04 eV (3.0%), where the percentages are of those energies' mean size.", "method": "Plane-wave PAW DFT in our DFT code. rev-vdW-DF2 made the structures and vibrations, from starts that learned potentials proposed, and r²SCAN+rVV10, optB88-vdW and RPBE are single points on those structures. optB88-vdW is close kin to rev-vdW-DF2, so their agreement shows little, and RPBE has no dispersion, so it binds large fragments too weakly. A star marks what is adsorbed. Each fragment is alone in its cell on a clean face, where a film that grows is crowded and rough. Energies are electronic, with no zero-point energy unless they say so. The slab is Cu64, with its lowest 32 atoms held, in a cell of 0.90 nm² by 25 Å, with a dipole correction. Its k-mesh is 2×2 shifted for structures and 4×4 shifted for energies, which are extrapolated from a Gaussian smearing of 0.2 eV. Each energy had a search for lower electronic states. rev-vdW-DF2's also tested for a magnet, and the other methods have spin only where it found one. Wavenumbers are with the slab held still, so by the reduced mass the stretch of a bond to one of its atoms is too low, by up to about half where that atom is much the lighter. Reactants and products are each at their lowest found, and apart, from runs that aren't among those timed here. Atoms count as bonded within 1.22 times the sum of their covalent radii plus 0.1 Å, and hollows of different stacking aren't told apart.", "search": "The learned potential PET-MAD began 18 scans and 40 guesses with the bonds half made, and refined the lowest, which it also tried at 24 other places. Another learned potential climbed from 32 copies of the lowest tops. DFT tried 4 of the lowest paths, and a lower one may exist. Moves between sites and conformers are taken to be faster than the step. One calculator jumped between all these structures, which is the likely cause of any warning on its trajectory's energy.", "known_errors": ["Against 15 barriers of small molecules on Ru, Rh, Ir and NiAl, derived from measurements (three are those of functionals that match molecular beams, one of them RPBE), the mean absolute error was 0.41 eV (46% of the mean size) in rev-vdW-DF2, 0.50 (55%) in r²SCAN+rVV10, 0.35 (39%) in optB88-vdW and 0.16 (18%) in RPBE. On average rev-vdW-DF2 put the 7 from the gas 0.56 eV (77%) too low, the 5 splittings on the surface 0.29 eV (31%) too low and the 3 recombinations 0.28 eV (22%) too high. In rev-vdW-DF2, 29 differences between them of over 0.2 eV (0.87 on average) were 58% off, and 86% had the right sign. So rev-vdW-DF2 missed our pass mark (0.2 eV and 25%, with differences under 50% off and 85% right in sign). RPBE met it. Trends between faces are barely tested. No measured case had a halogen, a precursor or a large ligand, or was on Mo or a silicide.", "A random 162 steps were searched again on PET-MAD alone, about three times as hard and from another seed. In rev-vdW-DF2 its top was over 0.1 eV lower (about 14% of a typical barrier) in 24, and that much higher in 11. Only 10 of the lower ones were converged saddles that lead to the products, and those were at most 0.5 eV lower.", "As a test of the program alone, VASP made r²SCAN+rVV10 single points on the same structures for 1099 steps of smaller fragments without spin. Its barriers differed from our DFT code's by a mean 0.004 eV (0.6% of their mean size), and by at most 0.03."], "outcome": "The top is a saddle that was converged on DFT's forces, with a negative curvature along its mode. DFT relaxations from its two sides gave the structures before and after it. Those could stop at 0.05 eV/Å, so either may be a shelf and no true minimum.", "top_above_the_reactants_eV": {"rev-vdW-DF2": 0.79, "r²SCAN+rVV10": 0.75, "optB88-vdW": 0.91, "RPBE": 0.95, "range": "0.20 eV, 24% of their mean size (0.16 eV without RPBE)"}, "reaction_energy_eV": {"rev-vdW-DF2": -0.09, "r²SCAN+rVV10": -0.12, "optB88-vdW": -0.05, "RPBE": -0.08, "range": "0.07 eV, of values near zero (0.07 eV without RPBE)", "signs": "agree"}, "rates": {"about": "By transition-state theory, at kT/h over the highest in free energy of the top and the two sides, with no tunnelling, diffusion or count of equivalent paths. Where two fragments meet, a constant is per site, and is to be multiplied by both coverages. The adsorbate's atoms vibrate harmonically on a rigid slab, with imaginary modes and those under 50 cm⁻¹ raised to that, which understates the entropy of what is loosely bound.", "°C": [200, 300, 400], "forward": {"rev-vdW-DF2_zero_point_change_to_the_top_eV": -0.19, "rev-vdW-DF2_prefactor_over_the_top_at_300_°C_per_s": "1.3e+13", "log10_rate_constant_per_s": {"rev-vdW-DF2": [6.7, 7.9, 8.7], "r²SCAN+rVV10": [7.2, 8.3, 9.1], "optB88-vdW": [5.4, 6.9, 7.9], "RPBE": [4.9, 6.4, 7.5], "range": [2.3, 1.9, 1.6], "range_without_RPBE": [1.8, 1.4, 1.2]}}, "backward": {"rev-vdW-DF2_zero_point_change_to_the_top_eV": -0.05, "rev-vdW-DF2_prefactor_over_the_top_at_300_°C_per_s": "2.6e+12", "log10_rate_constant_per_s": {"rev-vdW-DF2": [3.6, 5.2, 6.3], "r²SCAN+rVV10": [3.7, 5.3, 6.4], "optB88-vdW": [2.7, 4.4, 5.7], "RPBE": [1.9, 3.8, 5.1], "range": [1.8, 1.5, 1.3], "range_without_RPBE": [1.0, 0.9, 0.7]}}}, "in_rev-vdW-DF2": {"apart": {"CH3CH(CH2)OH*": "C to 1 Cu; O to 1 Cu", "CH3C(CH2)OH*": "C to 1 Cu", "H*": "H to 3 Cu"}, "along_the_path": {"before": {"eV_against_the_top_on_the_structures_mesh": -0.5, "parting_C4–H5_Å": 1.13, "bonded": "C to 2 Cu"}, "top": {"eV_against_the_top_on_the_structures_mesh": 0.0, "parting_C4–H5_Å": 1.55, "bonded": "C to 1 Cu (×2); H to 1 Cu"}, "after": {"eV_against_the_top_on_the_structures_mesh": -0.71, "parting_C4–H5_Å": 2.64, "bonded": "H to 3 Cu"}}, "at_the_top": {"bonds_to_the_slab_Å": {"C1–Cu(s)": [2.17], "C4–Cu(s)": [2.31], "H5–Cu(s)": [1.67]}, "own_bonds_Å": {"C1–C4": 1.47, "C4–C6": 1.51, "C4–O10": 1.38}, "bader_charge_e": -0.23, "bader_charges_e": {"C1": -0.25, "C4": 0.51, "C6": 0.04, "O10": -1.06}, "work_function_eV": {"clean": 5.02, "with_it": 4.42}, "d_band_centre_of_the_bonded_atoms_when_clean_eV": -2.44, "largest_move_of_a_slab_atom_Å": 0.13, "wavenumbers_cm-1": "957i 47 53 71 131 162 243 301 390 423 458 551 592 745 849 913 976 997 1030 1115 1237 1333 1361 1367 1414 1422 1434 2925 2934 2988 3006 3034 3435", "structure_Å": "C1 0.00 0.00 1.92; H2 0.95 -0.46 2.22; H3 -0.01 1.07 2.20; C4 -1.17 -0.74 2.42; H5 -2.17 -1.05 1.28; C6 -2.17 0.02 3.26; H7 -1.72 0.23 4.24; H8 -2.44 0.97 2.78; H9 -3.08 -0.58 3.42; O10 -0.96 -2.00 2.93; H11 -0.28 -2.47 2.38; Cu(s) -1.06 -0.60 0.12"}}, "run_times": ["a search for a fragment's poses with the learned potential PET-MAD (75 atoms): 497 s on 16 vCPUs (AMD EPYC).", "a search for a step's saddles with the learned potential PET-MAD (75 atoms): 1,596 s on 16 vCPUs (AMD EPYC).", "rev-vdW-DF2 search for a saddle and its ends in our DFT code, with the learned potential PET-MAD choosing the steps, 2 runs (75 atoms): 491 to 943 s each on 16 vCPUs (AMD EPYC).", "rev-vdW-DF2 relaxation of a slab in our DFT code (64 atoms): 33 s on 16 vCPUs (AMD EPYC).", "rev-vdW-DF2 single point on a slab in our DFT code, with a search for lower electronic states, 3 runs (64 to 75 atoms): 22 to 370 s each on 16 vCPUs (AMD EPYC).", "r²SCAN+rVV10 single point on a slab in our DFT code, with a search for lower electronic states, 2 runs (64 to 75 atoms): 210 to 249 s each on 16 vCPUs (AMD EPYC, Intel Xeon).", "optB88-vdW single point on a slab in our DFT code, with a search for lower electronic states, 2 runs (64 to 75 atoms): 73 to 131 s each on 16 vCPUs (Intel Xeon).", "RPBE single point on a slab in our DFT code, with a search for lower electronic states, 2 runs (64 to 75 atoms): 50 to 119 s each on 16 vCPUs (AMD EPYC, Intel Xeon).", "searches for saddles and their ends with a learned potential, and not DFT (75 atoms): 26 s on one shared H100.", "rev-vdW-DF2 force constants of an adsorbate by finite differences in our DFT code, 2 runs (75 atoms): 496 to 863 s each on 16 vCPUs (AMD EPYC, Intel Xeon)."]}